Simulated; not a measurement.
{"formula": "BaPd4Ge4", "space_group": "I4/m", "property": "relaxed structure and formation energy", "method": {"name": "r²SCAN", "program": "dft", "known_error": "On alloys and other crystals with few anions or none in our tests, it missed measured formation enthalpies by 0.05 eV per atom and volumes by 1.5% on average. Its competing phases and elements may have used any of our builds. Put on one zero, their energies agreed within 0.13 meV per atom in nine of ten, but about one magnetic run in fifty ended in another state."}, "notes": ["A learned potential took the relaxation's first steps, and DFT finished it. No distortion of lower symmetry was looked for, except any that an order of spins or orbitals brings, so the crystal may be unstable against one.", "The hull is built from a list of measured and predicted phases of these elements, in the same method. Most of those were relaxed by a learned potential and then loosely by DFT, which in a few left the potential's cell as it was.", "In our tests the cohesive energies of 22 transition metals missed by 0.4 eV per atom on average, and a compound carries its elements' errors in proportion.", "The states at the Fermi level are averaged over about 0.1 eV.", "The formation energy is relative to bcc Ba, fcc Pd (ferromagnetic in r²SCAN, unlike the real metal; the moments lower that metal by about 10 meV per Pd atom) and diamond Ge.", "Our list of phases has no other structure of this formula, so none was compared."], "values": {"formation_energy_eV_per_atom": -0.499, "energy_above_hull_meV_per_atom": 85, "cohesive_energy_eV_per_atom": 4.27, "band_gap_eV": 0.0, "states_at_fermi_level_per_eV_per_atom": 0.31, "unenhanced_sommerfeld_coefficient_mJ_per_K2_per_mol_of_atoms": 0.72, "density_g_per_cm3": 7.87, "volume_Å3_per_atom": 20.01, "magnetic_order": "none", "dimensions_of_bonding": 3, "is_polar": false, "nearest_neighbours_Å": {"Pd–Ge": 2.5, "Ba–Ge": 3.41}, "neighbours": {"Ba": "12 Ge (4 at 3.41 and 8 at 3.81 Å) and 4 Pd at 3.45 Å", "Pd": "5 Ge at 2.50 to 2.71 Å, 5 Pd (1 at 2.83 and 4 at 3.13 Å) and 1 Ba at 3.45 Å", "Ge": "5 Pd at 2.50 to 2.71 Å, 2 Ge at 3.02 Å and 3 Ba (1 at 3.41 and 2 at 3.81 Å)"}, "lowest_mixture_of_other_formulas": [{"formula": "BaPd2Ge2", "space_group": "Cmcm", "share_of_atoms": 0.556, "formation_energy_eV_per_atom": -0.717, "structure_is_from": "Alexandria"}, {"formula": "PdGe", "space_group": "Pnma", "share_of_atoms": 0.444, "formation_energy_eV_per_atom": -0.418, "structure_is_from": "the Materials Project"}], "energy_above_that_mixture_meV_per_atom": 85}, "structure": {"cell": {"a": 8.654, "c": 4.809}, "sites": [["Ba", "2a", 0, 0, 0], ["Pd", "8h", 0.1135, 0.382, 0], ["Ge", "8h", 0.1973, 0.659, 0]], "relaxed_in": "r²SCAN", "before_relaxation": {"source": "a calculated one from the Alexandria database", "space_group": "I4/m", "cell": {"a": 8.736, "c": 4.848}, "sites": [["Ba", "2a", 0, 0, 0], ["Pd", "8h", 0.114, 0.3836, 0], ["Ge", "8h", 0.1976, 0.6604, 0]]}}, "notes_on_the_results": {"notes": ["No lower state came from starting with parallel spins."]}, "run_times": {"relaxation_and_ground_state": ["The learned potential PET-MAD, first guess at the structure, which DFT may not use (9 atoms): 17 s on 4 vCPUs (AMD EPYC).", "r²SCAN single point, 5 runs (9 atoms): from 12 s (160 k-points, light settings) to 32 s (500 k-points) on 4 vCPUs (Intel Xeon), summing to 1.7 min.", "r²SCAN relaxation (9 atoms, 256 k-points, 5 steps): 21 s on 16 vCPUs (Intel Xeon).", "r²SCAN single point with band energies (9 atoms, 256 k-points, bands at 193 k-points): 17 s on 16 vCPUs (Intel Xeon).", "Together these used 18 vCPU-minutes."]}}